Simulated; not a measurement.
{"formula": "Nb4MoSi3", "space_group": "I4/mcm", "property": "electric field gradients and quadrupole couplings", "method": {"name": "r²SCAN", "program": "dft", "known_error": "In our tests on 74 crystals, 83 quadrupole couplings of various elements lay typically 10% from the measured ones, and within 25% four times in five, though small ones can be far off."}, "notes": ["The gradients are for atoms at rest. Vzz is the tensor's principal value of largest size. A coupling is the size of eQVzz/h, for the isotope's tabulated quadrupole moment Q (Stone, IAEA, INDC(NDS)-0833, 2021). A site's number counts its element's sites in the structure's order."], "caution": "Some of these results are doubtful; see the notes after them.", "values": {"sites": {"Nb": {"Vzz_1e21_V_per_m2": -0.99, "asymmetry": 0.47, "Vzz_axis": "at right angles to c", "isotope": "93Nb", "quadrupole_coupling_size_MHz": 7.63, "highest_NQR_line_MHz": 1.25}, "Mo": {"Vzz_1e21_V_per_m2": -4.61, "asymmetry": 0.0, "isotope": "95Mo", "quadrupole_coupling_size_MHz": 2.45, "highest_NQR_line_MHz": 0.735}, "Si1": {"Vzz_1e21_V_per_m2": 4.05, "asymmetry": 0.0}, "Si2": {"Vzz_1e21_V_per_m2": 2.99, "asymmetry": 0.43}}}, "structure": {"cell": {"a": 9.965, "c": 5.029}, "sites": [["Nb", "16k", 0.0786, 0.2199, 0], ["Mo", "4b", 0, 0.5, 0.25], ["Si", "4a", 0, 0, 0.25], ["Si", "8h", 0.161, 0.661, 0]], "relaxed_in": "r²SCAN", "starting_structure": "a guess, made by putting other elements into another crystal's structure, and relaxing or resizing it with learned potentials"}, "ground_state": {"method": "r²SCAN", "program": "dft", "energy_above_hull_meV_per_atom": 10, "magnetic_order": "none"}, "notes_on_the_results": {"notes": ["By Löwdin's projections, Nb's d orbitals hold 4.40 electrons, and dxy + dx²−y² − (dxz + dyz)/2 − dz² is −0.07, with z along the axis of Vzz. These counts move charge from anions to cations, so they compare only between sites with like neighbours, and to about 0.03 electron. A positive imbalance makes Vzz more positive, but uneven p orbitals, which aren't counted, often outweigh it.", "At Mo, Si1 and Si2, a coarser mesh of k-points may change the gradient by up to a quarter, or by 0.04 × 10²¹ V/m² where it is small."]}, "run_times": {"this_property": ["r²SCAN single point with electric field gradients (16 atoms, 1,029 k-points): 12 s on 16 vCPUs (AMD EPYC).", "r²SCAN single point with electric field gradients (16 atoms, 360 k-points): 26 s on 4 vCPUs (AMD EPYC).", "r²SCAN single point (16 atoms, 360 k-points): 36 s on 4 vCPUs (AMD EPYC).", "Together these used 7.3 vCPU-minutes."]}}